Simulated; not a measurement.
{"formula": "Ta15Ru", "space_group": "Pm-3m", "property": "Mössbauer parameters", "of": {"nucleus": "99Ru"}, "method": {"name": "r²SCAN", "program": "dft", "known_error": "In our tests its isomer shifts missed 11 measured ones by 0.06 mm/s on average, of a range of 1.9."}, "notes": ["The parameters are for atoms at rest. Velocities are for the γ ray of 89.4 keV.", "The isomer shift is against Ru metal, from the density at the nucleus by a straight line that is fitted to the measured shifts of 11 sites. Four of those are complex ions, which we calculated in salts of our own choice.", "The values leave out spin–orbit coupling."], "structure": {"cell": {"a": 6.566}, "sites": [["Ta", "1a", 0, 0, 0], ["Ta", "3c", 0, 0.5, 0.5], ["Ta", "3d", 0.5, 0, 0], ["Ta", "8g", 0.2537, 0.2537, 0.2537], ["Ru", "1b", 0.5, 0.5, 0.5]], "relaxed_in": "r²SCAN", "starting_structure": "a guess, made by putting other elements into another crystal's structure, and relaxing or resizing it with learned potentials"}, "values": {"sites": {"Ru": {"isomer_shift_mm_per_s": -0.01, "quadrupole_coupling_mm_per_s": 0}}}, "ground_state": {"method": "r²SCAN", "program": "dft", "energy_above_hull_meV_per_atom": 18, "magnetic_order": "none"}, "notes_on_the_results": {"notes": ["By Löwdin's projections, Ru's d orbitals hold 7.25 electrons. These counts move charge from anions to cations, so they compare only between sites with like neighbours, and to about 0.03 electron."]}, "run_times": {"this_property": ["r²SCAN single point with electric field gradients, 2 runs (16 atoms): 18 s (500 k-points) and 22 s (686 k-points) on 4 vCPUs (AMD EPYC).", "r²SCAN single point (16 atoms, 686 k-points): 34 s on 4 vCPUs (AMD EPYC).", "Together these used 4.9 vCPU-minutes."]}}